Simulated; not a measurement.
{"step": "Al(CH3)ClF* → AlClF* + CH3*", "face": "RuAl(110)", "about": "Part of a network of reactions for the thermal atomic layer deposition of RuAl on itself. The slab was cut from the crystal at rev-vdW-DF2's lattice (a = 2.993 Å), and is 6.3 Å thick, with its lowest 50% of atoms held and Al and Ru outermost. In rev-vdW-DF2 its surface energy is 42% above that of the lowest face that was tried, (100), at chemical potentials midway between those of the film's equilibria with its two neighbouring solids. In rev-vdW-DF2's tests of this slab with Cl, CO and an adatom, a finer k-mesh than the energies' moved an energy of adsorption by up to 0.007 eV (0.4%), a wider cell (where the site was the same) by 0.01 eV (0.6%), and more held layers by 0.05 eV (2.7%), where the percentages are of those energies' mean size. The clean slab has no moment in rev-vdW-DF2, but r²SCAN+rVV10 has a magnetic state that is 1 meV an atom lower, which isn't used.", "method": "Plane-wave PAW DFT in our DFT code. rev-vdW-DF2 made the structures and vibrations, from starts that learned potentials proposed, and r²SCAN+rVV10, optB88-vdW and RPBE are single points on those structures. optB88-vdW is close kin to rev-vdW-DF2, so their agreement shows little, and RPBE has no dispersion, so it binds large fragments too weakly. A star marks what is adsorbed. Each fragment is alone in its cell on a clean face, where a film that grows is crowded and rough. Energies are electronic, with no zero-point energy unless they say so. The slab is Al32Ru32, with its lowest 32 atoms held, in a cell of 1.01 nm² by 25 Å, with a dipole correction. Its k-mesh is 2×2 shifted for structures and 3×3 for energies, which are extrapolated from a Gaussian smearing of 0.2 eV. Each energy had a search for lower electronic states. rev-vdW-DF2's also tested for a magnet, and the other methods have spin only where it found one. Wavenumbers are with the slab held still, so by the reduced mass the stretch of a bond to one of its atoms is too low, by up to about half where that atom is much the lighter. Reactants and products are each at their lowest found, and apart, from runs that aren't among those timed here. Free molecules and solids were relaxed in rev-vdW-DF2 too, in cells and meshes of their own, and each method has one cutoff for them and the slab. Atoms count as bonded within 1.22 times the sum of their covalent radii plus 0.1 Å, and hollows of different stacking aren't told apart.", "search": "The learned potential PET-MAD began 18 scans and 40 guesses with the bonds half made, and refined the lowest, which it also tried at 24 other places. Another learned potential climbed from 32 copies of the lowest tops. DFT tried 2 of the lowest paths, and a lower one may exist. Moves between sites and conformers are taken to be faster than the step. One calculator jumped between all these structures, which is the likely cause of any warning on its trajectory's energy.", "known_errors": ["Against 15 barriers of small molecules on Ru, Rh, Ir and NiAl, derived from measurements (three are those of functionals that match molecular beams, one of them RPBE), the mean absolute error was 0.41 eV (46% of the mean size) in rev-vdW-DF2, 0.50 (55%) in r²SCAN+rVV10, 0.35 (39%) in optB88-vdW and 0.16 (18%) in RPBE. On average rev-vdW-DF2 put the 7 from the gas 0.56 eV (77%) too low, the 5 splittings on the surface 0.29 eV (31%) too low and the 3 recombinations 0.28 eV (22%) too high. In rev-vdW-DF2, 29 differences between them of over 0.2 eV (0.87 on average) were 58% off, and 86% had the right sign. So rev-vdW-DF2 missed our pass mark (0.2 eV and 25%, with differences under 50% off and 85% right in sign). RPBE met it. Trends between faces are barely tested. No measured case had a halogen, a precursor or a large ligand, or was on Mo or a silicide.", "In all 26 whole reactions that were checked against tabulated enthalpies (of metal halides, carbonyls and RuO₄), all four methods put the way from the gaseous precursor to the film too far uphill, by a mean 1.6 to 1.9 eV a molecule (47% to 57% of the mean size). Their spread doesn't show this error, and how it's shared among the steps is unknown.", "A random 162 steps were searched again on PET-MAD alone, about three times as hard and from another seed. In rev-vdW-DF2 its top was over 0.1 eV lower (about 14% of a typical barrier) in 24, and that much higher in 11. Only 10 of the lower ones were converged saddles that lead to the products, and those were at most 0.5 eV lower.", "As a test of the program alone, VASP made r²SCAN+rVV10 single points on the same structures for 1099 steps of smaller fragments without spin. Its barriers differed from our DFT code's by a mean 0.004 eV (0.6% of their mean size), and by at most 0.03."], "outcome": "The top is a saddle that was converged on DFT's forces, with a negative curvature along its mode. DFT relaxations from its two sides gave the structures before and after it. Those could stop at 0.05 eV/Å, so either may be a shelf and no true minimum.", "top_above_the_reactants_eV": {"rev-vdW-DF2": 0.19, "r²SCAN+rVV10": 0.13, "optB88-vdW": 0.27, "RPBE": 0.25, "range": "0.14 eV, 67% of their mean size (0.14 eV without RPBE)"}, "top_above_the_free_molecule_eV": {"rev-vdW-DF2": -1.76, "r²SCAN+rVV10": -2.08, "optB88-vdW": -1.69, "RPBE": -0.76, "range": "1.32 eV, 84% of their mean size (0.39 eV without RPBE)", "signs": "agree"}, "reaction_energy_eV": {"rev-vdW-DF2": -0.07, "r²SCAN+rVV10": -0.13, "optB88-vdW": 0.08, "RPBE": 0.04, "range": "0.21 eV, of values near zero (0.21 eV without RPBE)", "signs": "differ"}, "rates": {"about": "By transition-state theory, at kT/h over the highest in free energy of the top and the two sides, with no tunnelling, diffusion or count of equivalent paths. Where two fragments meet, a constant is per site, and is to be multiplied by both coverages. The adsorbate's atoms vibrate harmonically on a rigid slab, with imaginary modes and those under 50 cm⁻¹ raised to that, which understates the entropy of what is loosely bound.", "°C": [200, 300, 400], "forward": {"rev-vdW-DF2_zero_point_change_to_the_top_eV": -0.02, "rev-vdW-DF2_prefactor_over_the_top_at_300_°C_per_s": "2.6e+12", "log10_rate_constant_per_s": {"rev-vdW-DF2": [10.6, 10.9, 11.2], "r²SCAN+rVV10": [11.3, 11.5, 11.6], "optB88-vdW": [9.7, 10.2, 10.5], "RPBE": [10.1, 10.5, 10.8], "range": [1.6, 1.3, 1.1], "range_without_RPBE": [1.6, 1.3, 1.1]}}, "backward": {"rev-vdW-DF2_zero_point_change_to_the_top_eV": 0.03, "rev-vdW-DF2_prefactor_over_the_top_at_300_°C_per_s": "3.8e+12", "log10_rate_constant_per_s": {"rev-vdW-DF2": [9.4, 10.0, 10.4], "r²SCAN+rVV10": [9.5, 10.1, 10.5], "optB88-vdW": [10.2, 10.6, 10.9], "RPBE": [10.1, 10.5, 10.9], "range": [0.8, 0.6, 0.5], "range_without_RPBE": [0.8, 0.6, 0.5]}}, "from_the_gas": {"about": "Of an ideal gas that is trapped at every collision, and then either leaves or takes this step, on 15 sites a nm².", "collisions_per_site_and_s_at_10_Pa": [8200.0, 7500.0, 6900.0], "log10_chance_per_collision": {"rev-vdW-DF2": [0.0, 0.0, 0.0], "r²SCAN+rVV10": [0.0, 0.0, 0.0], "optB88-vdW": [0.0, 0.0, 0.0], "RPBE": [0.0, 0.0, -0.2], "range": [0.0, 0.0, 0.2], "range_without_RPBE": [0.0, 0.0, 0.0]}}}, "in_rev-vdW-DF2": {"apart": {"Al(CH3)ClF*": "Al to 1 Al and 2 Ru; Cl to 1 Ru; F to 1 Al", "AlClF*": "Al to 2 Al and 2 Ru; Cl to 1 Ru", "CH3*": "C to 1 Al and 2 Ru"}, "along_the_path": {"before": {"eV_against_the_top_on_the_structures_mesh": -0.1, "parting_Al1–C2_Å": 2.06, "bonded": "Al to 1 Al and 2 Ru; C to 1 Ru; Cl to 1 Ru"}, "top": {"eV_against_the_top_on_the_structures_mesh": 0.0, "parting_Al1–C2_Å": 2.31, "bonded": "Al to 1 Al and 2 Ru; C to 1 Ru; Cl to 1 Ru"}, "after": {"eV_against_the_top_on_the_structures_mesh": -0.26, "parting_Al1–C2_Å": 2.93, "bonded": "Al to 2 Al and 2 Ru; C to 2 Ru; H to 1 Ru; Cl to 1 Ru"}}, "at_the_top": {"bonds_to_the_slab_Å": {"Al1–Ru(s)": [2.42, 2.69], "Al1–Al(s)": [2.74], "C2–Ru(s)": [2.29], "Cl6–Ru(s)": [2.64]}, "own_bonds_Å": {"Al1–C2": 2.31, "C2–H3": 1.11, "C2–H4": 1.1, "C2–H5": 1.12, "Al1–Cl6": 2.23, "Al1–F7": 1.68}, "bader_charge_e": 0.12, "bader_charges_e": {"Al1": 2.14, "C2": -0.47, "H3": 0.04, "H4": 0.01, "H5": -0.0, "Cl6": -0.72, "F7": -0.88}, "work_function_eV": {"clean": 4.91, "with_it": 5.21}, "d_band_centre_of_the_bonded_atoms_when_clean_eV": -0.83, "largest_move_of_a_slab_atom_Å": 0.21, "wavenumbers_cm-1": "130i 46 73 77 114 137 162 178 228 271 365 404 611 717 777 1218 1363 1401 2661 2908 2976", "structure_Å": "Al1 0.00 0.00 2.09; C2 1.84 1.39 2.27; H3 1.13 1.77 3.03; H4 2.53 0.68 2.76; H5 2.47 2.30 2.09; Cl6 -0.02 -2.16 2.63; F7 -0.94 0.72 3.28; Al(s) -1.47 0.78 -0.09; Ru(s) 1.17 0.84 0.15; Ru(s) -0.66 -1.70 0.11"}}, "notes": ["No barrier was sought between the gas and its adsorbed state."], "run_times": ["a search for a fragment's poses with the learned potential PET-MAD (71 atoms): 473 s on 16 vCPUs (Intel Xeon).", "a search for a step's saddles with the learned potential PET-MAD (71 atoms): 460 s on 16 vCPUs (Intel Xeon).", "rev-vdW-DF2 search for a saddle and its ends in our DFT code, with the learned potential PET-MAD choosing the steps (71 atoms): 698 s on 16 vCPUs (Intel Xeon).", "rev-vdW-DF2 relaxation of a slab in our DFT code (64 atoms): 22 s on 16 vCPUs (AMD EPYC).", "rev-vdW-DF2 single point on a slab in our DFT code, with a search for lower electronic states, 3 runs (64 to 71 atoms): 15 to 615 s each on 16 vCPUs (AMD EPYC, Intel Xeon).", "r²SCAN+rVV10 single point on a slab in our DFT code, with a search for lower electronic states, 2 runs (64 to 71 atoms): 92 to 202 s each on 16 vCPUs (AMD EPYC, Intel Xeon).", "optB88-vdW single point on a slab in our DFT code, with a search for lower electronic states, 2 runs (64 to 71 atoms): 29 to 85 s each on 16 vCPUs (AMD EPYC, Intel Xeon).", "RPBE single point on a slab in our DFT code, with a search for lower electronic states, 2 runs (64 to 71 atoms): 24 to 47 s each on 16 vCPUs (AMD EPYC, Intel Xeon).", "searches for saddles and their ends with a learned potential, and not DFT (71 atoms): 25 s on one shared H100.", "rev-vdW-DF2 force constants of an adsorbate by finite differences in our DFT code, 2 runs (71 atoms): 419 to 668 s each on 16 vCPUs (Intel Xeon)."]}